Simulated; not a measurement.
{"series": "Br on the dangling bonds in a stack of Si₃N₄ on the polar faces of GaN", "what_changes": "the site", "about": "These values are gathered from the members' own records, and the series may have further members that aren't given here. A pair of members is compared in the methods that have both. The methods disagree on it if two put it in opposite orders, each by more than any stated margin, and it's otherwise too close to tell if one is within that margin. Signs are counted likewise. A percentage is null where the mean size is within the margin. Agreement between methods doesn't show that they're right.", "quantities": [{"quantity": "the binding energy against the free atoms or radicals, in eV, with the Fermi level at mid-gap in GaN", "methods_and_checks": ["Plane-wave PAW DFT, with waves that fade out about a cutoff of 510 eV and end at 561, the one k-point (¼, ¼, ¼) and 0.01 eV of Gaussian smearing. The meta-GGA r²SCAN and the screened hybrid HSE06 each relaxed all the atoms, at a fixed lattice. The learned potential PET-MAD proposed the forms. Each defect is in its lowest held charge, and a group such as OH is whole unless a note says otherwise. A layer's band edges are calculated apart, in the same functional on a k-mesh, and lined up by the potential at its inner atoms. They are the bulk material's, and lack a thin layer's confinement, though a monolayer's are those of the lone sheet. A crystal's have r²SCAN's shift from spin–orbit coupling, which nothing else has, and a glass's lie in the tails of its bands. Against 10 measured activation energies of H₂'s reaction with dangling bonds and of the H's loss, with zero-point terms, HSE06 was 0.35 eV off on average (16% of their size). That missed our marks, but beat predicting no change between like cases. The others' mean misses were: HISS 0.36 eV (17%), r²SCAN 0.39 eV (18%). At the Si and Ge of a channel, its barriers counted from H₂ in the gas were on average 0.33 eV too low (21%), and its energies to free an H atom 0.48 eV too high (18%). Some of the measured barriers count from H₂ dissolved in the oxide, which could move that first error by 0.1 eV (6%) either way. Those are all in Si, SiGe, SiC or SiO₂, and no other material's, passivant's or step's energy was checked. r²SCAN's anharmonic X–H stretches were on average 2.6% from 12 measured ones, some of them on free surfaces. That failed our check, as it did no better between like cases than predicting no change. Against 10 measured levels of dangling bonds at Si and SiC under SiO₂, HSE06 was 0.58 eV off on average (28% of the gap). That failed our check, as it did no better between like cases than predicting no change. On Si its +1/0 levels were on average 0.31 eV too low (28%), and its 0/−1 levels 0.13 eV too high (12%). On SiC those of a C adatom over a second-layer C, which may not be the measured centre, were 2.01 eV too high (62%). On the hollow site, which was tried afterwards, its +1/0 level was 0.43 eV too low (13%), and its 0/−1 level 0.92 eV too high (28%). Against 46 measured levels of main-group defects in bulk crystals, placed in the middle of such stacks' channels, HSE06 gave a value for 43, and was 0.13 eV off on average (7% of the gap). That missed our marks, but beat predicting no change between like cases. Against 24 measured levels of transition metals placed likewise, HSE06 was 0.18 eV off on average (13% of the gap). That passed our check. Against 9 measured levels in insulators, which are less surely assigned, HSE06 gave a value for 7, and was 0.54 eV off on average (8% of the insulator's calculated gap), mostly too low. That missed our marks, but beat predicting no change between like cases. Against 36 measured valence offsets at insulators, HSE06 was 0.73 eV off on average (36% of their size), mostly too low. That missed our marks, but beat predicting no change between like cases. HSE06's isotropic hyperfine couplings were a median of 22% from 9 measured ones. That missed our marks, but beat predicting no change between like cases. For Si₃N₄ on the polar faces of GaN, the HSE06 barrier for holes from amorphous Si₃N₄ into GaN, at its (0001) face, is 0.10 eV (23%) over the median of 4 laboratories' measurements, which span 1.6 eV. For Si₃N₄ on the polar faces of GaN, the HSE06 barrier for holes from GaN into amorphous Si₃N₄, at its (000-1) face, is 0.51 eV (11% of the latter layer's calculated gap) under the median of 2 laboratories' measurements. At the nitride's K centre (a dangling bond on Si with three N behind it), HSE06 had the neutral's spin on that Si, as measured, at 6 of 6 sites, and the measured negative U at 2 of 6 sites (with no value at 1). The mean of its two levels was 1.22 eV too low (27% of the gap). This is no independent check. "], "members": [{"member": "a dangling bond on Ga, backed by three N, at H160, 0.6 Å into the GaN from interface 1, the Ga face, (0001), of GaN under Si₃N₄", "note": "At mid-gap HSE06 has the charge +1 when bare, and 0 with the passivant. The stack was built round an H atom at this site, so a larger passivant may have less room than one that was there as the insulator grew. In HSE06 the passivant isn't only a cap, as it also bonds to other atoms: in charge +1 and 0, Si201. Such a charge's energies aren't those of one bond. Bare: In HSE06's charge −1 every held start rebonded, so that the defect left the site at which it was made, or spread into the glass. A level to a charge that stayed includes that rearrangement, which needn't be undone when the carrier returns. ", "HSE06": 1.0, "HISS": 1.13, "r²SCAN": 1.37}, {"member": "a dangling bond on Si, backed by three N, at H168, 1.0 Å into the amorphous Si₃N₄ from interface 2, the N face, (000-1), of GaN under Si₃N₄", "note": "At mid-gap HSE06 has the charge +1 when bare, and +1 with the passivant. The stack was built round an H atom at this site, so a larger passivant may have less room than one that was there as the insulator grew. In HSE06's charge +2 the passivant has left the defect's own atoms, and bonds to N11. With the passivant: In HSE06's charge +2 every held start rebonded, so that the defect left the site at which it was made, or spread into the glass. A level to a charge that stayed includes that rearrangement, which needn't be undone when the carrier returns. With the passivant: In r²SCAN charge +2 is the lowest in part of the gap, by its relaxation alone, once the defect has moved to a site nearby, which isn't counted here. With the passivant: In HSE06's charge +2 the defect's rebonding has left Si205 short of a bond, about 6 Å away and 5.5 Å into the amorphous Si₃N₄ from interface 1, the Ga face, (0001), of GaN under Si₃N₄. A carrier on such an atom counts as staying at the defect, but the place given and the model of the images don't follow it there. With the passivant: In HSE06's charge +2, +1 and 0 one of the stack's own H atoms has left its bond (N11–H163), which makes another defect. Its energy and levels include that reaction.", "HSE06": 1.24, "HISS": 1.71, "r²SCAN": 1.6}], "agreement": {"margin": 0.05, "all methods": {"on_each_member's_sign": {"agree": 2, "disagree": 0}, "on_each_pair's_order": {"agree": 1, "disagree": 0}}, "HISS against HSE06": {"on_each_member's_sign": {"agree": 2, "disagree": 0}, "on_each_pair's_order": {"agree": 1, "disagree": 0}, "mean_difference": 0.3, "mean_absolute_difference_as_percent_of_the_mean_size": 26.8, "mean_absolute_difference_in_changes_between_members_as_percent_of_their_mean_size": 141.7}, "r²SCAN against HSE06": {"on_each_member's_sign": {"agree": 2, "disagree": 0}, "on_each_pair's_order": {"agree": 1, "disagree": 0}, "mean_difference": 0.365, "mean_absolute_difference_as_percent_of_the_mean_size": 32.6, "mean_absolute_difference_in_changes_between_members_as_percent_of_their_mean_size": 4.2}}}, {"quantity": "the energy that passivation takes up, in eV, with atoms exchanged with their elements and the Fermi level at mid-gap in GaN", "methods_and_checks": ["Plane-wave PAW DFT, with waves that fade out about a cutoff of 510 eV and end at 561, the one k-point (¼, ¼, ¼) and 0.01 eV of Gaussian smearing. The meta-GGA r²SCAN and the screened hybrid HSE06 each relaxed all the atoms, at a fixed lattice. The learned potential PET-MAD proposed the forms. Each defect is in its lowest held charge, and a group such as OH is whole unless a note says otherwise. A layer's band edges are calculated apart, in the same functional on a k-mesh, and lined up by the potential at its inner atoms. They are the bulk material's, and lack a thin layer's confinement, though a monolayer's are those of the lone sheet. A crystal's have r²SCAN's shift from spin–orbit coupling, which nothing else has, and a glass's lie in the tails of its bands. Against 10 measured activation energies of H₂'s reaction with dangling bonds and of the H's loss, with zero-point terms, HSE06 was 0.35 eV off on average (16% of their size). That missed our marks, but beat predicting no change between like cases. The others' mean misses were: HISS 0.36 eV (17%), r²SCAN 0.39 eV (18%). At the Si and Ge of a channel, its barriers counted from H₂ in the gas were on average 0.33 eV too low (21%), and its energies to free an H atom 0.48 eV too high (18%). Some of the measured barriers count from H₂ dissolved in the oxide, which could move that first error by 0.1 eV (6%) either way. Those are all in Si, SiGe, SiC or SiO₂, and no other material's, passivant's or step's energy was checked. r²SCAN's anharmonic X–H stretches were on average 2.6% from 12 measured ones, some of them on free surfaces. That failed our check, as it did no better between like cases than predicting no change. Against 10 measured levels of dangling bonds at Si and SiC under SiO₂, HSE06 was 0.58 eV off on average (28% of the gap). That failed our check, as it did no better between like cases than predicting no change. On Si its +1/0 levels were on average 0.31 eV too low (28%), and its 0/−1 levels 0.13 eV too high (12%). On SiC those of a C adatom over a second-layer C, which may not be the measured centre, were 2.01 eV too high (62%). On the hollow site, which was tried afterwards, its +1/0 level was 0.43 eV too low (13%), and its 0/−1 level 0.92 eV too high (28%). Against 46 measured levels of main-group defects in bulk crystals, placed in the middle of such stacks' channels, HSE06 gave a value for 43, and was 0.13 eV off on average (7% of the gap). That missed our marks, but beat predicting no change between like cases. Against 24 measured levels of transition metals placed likewise, HSE06 was 0.18 eV off on average (13% of the gap). That passed our check. Against 9 measured levels in insulators, which are less surely assigned, HSE06 gave a value for 7, and was 0.54 eV off on average (8% of the insulator's calculated gap), mostly too low. That missed our marks, but beat predicting no change between like cases. Against 36 measured valence offsets at insulators, HSE06 was 0.73 eV off on average (36% of their size), mostly too low. That missed our marks, but beat predicting no change between like cases. HSE06's isotropic hyperfine couplings were a median of 22% from 9 measured ones. That missed our marks, but beat predicting no change between like cases. For Si₃N₄ on the polar faces of GaN, the HSE06 barrier for holes from amorphous Si₃N₄ into GaN, at its (0001) face, is 0.10 eV (23%) over the median of 4 laboratories' measurements, which span 1.6 eV. For Si₃N₄ on the polar faces of GaN, the HSE06 barrier for holes from GaN into amorphous Si₃N₄, at its (000-1) face, is 0.51 eV (11% of the latter layer's calculated gap) under the median of 2 laboratories' measurements. At the nitride's K centre (a dangling bond on Si with three N behind it), HSE06 had the neutral's spin on that Si, as measured, at 6 of 6 sites, and the measured negative U at 2 of 6 sites (with no value at 1). The mean of its two levels was 1.22 eV too low (27% of the gap). This is no independent check. "], "members": [{"member": "a dangling bond on Ga, backed by three N, at H160, 0.6 Å into the GaN from interface 1, the Ga face, (0001), of GaN under Si₃N₄", "note": "At mid-gap HSE06 has the charge +1 when bare, and 0 with the passivant. The stack was built round an H atom at this site, so a larger passivant may have less room than one that was there as the insulator grew. In HSE06 the passivant isn't only a cap, as it also bonds to other atoms: in charge +1 and 0, Si201. Such a charge's energies aren't those of one bond. Bare: In HSE06's charge −1 every held start rebonded, so that the defect left the site at which it was made, or spread into the glass. A level to a charge that stayed includes that rearrangement, which needn't be undone when the carrier returns. ", "HSE06": 0.14, "HISS": -0.07, "r²SCAN": -0.23}, {"member": "a dangling bond on Si, backed by three N, at H168, 1.0 Å into the amorphous Si₃N₄ from interface 2, the N face, (000-1), of GaN under Si₃N₄", "note": "At mid-gap HSE06 has the charge +1 when bare, and +1 with the passivant. The stack was built round an H atom at this site, so a larger passivant may have less room than one that was there as the insulator grew. In HSE06's charge +2 the passivant has left the defect's own atoms, and bonds to N11. With the passivant: In HSE06's charge +2 every held start rebonded, so that the defect left the site at which it was made, or spread into the glass. A level to a charge that stayed includes that rearrangement, which needn't be undone when the carrier returns. With the passivant: In r²SCAN charge +2 is the lowest in part of the gap, by its relaxation alone, once the defect has moved to a site nearby, which isn't counted here. With the passivant: In HSE06's charge +2 the defect's rebonding has left Si205 short of a bond, about 6 Å away and 5.5 Å into the amorphous Si₃N₄ from interface 1, the Ga face, (0001), of GaN under Si₃N₄. A carrier on such an atom counts as staying at the defect, but the place given and the model of the images don't follow it there. With the passivant: In HSE06's charge +2, +1 and 0 one of the stack's own H atoms has left its bond (N11–H163), which makes another defect. Its energy and levels include that reaction.", "HSE06": -0.1, "HISS": -0.65, "r²SCAN": -0.45}], "agreement": {"margin": 0.05, "all methods": {"on_each_member's_sign": {"agree": 1, "disagree": 1}, "on_each_pair's_order": {"agree": 1, "disagree": 0}}, "HISS against HSE06": {"on_each_member's_sign": {"agree": 1, "disagree": 1}, "on_each_pair's_order": {"agree": 1, "disagree": 0}, "mean_difference": -0.38, "mean_absolute_difference_as_percent_of_the_mean_size": 316.7, "mean_absolute_difference_in_changes_between_members_as_percent_of_their_mean_size": 141.7}, "r²SCAN against HSE06": {"on_each_member's_sign": {"agree": 1, "disagree": 1}, "on_each_pair's_order": {"agree": 1, "disagree": 0}, "mean_difference": -0.36, "mean_absolute_difference_as_percent_of_the_mean_size": 300.0, "mean_absolute_difference_in_changes_between_members_as_percent_of_their_mean_size": 8.3}}}]}